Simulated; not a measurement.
{"formula": "EuAuIn4", "space_group": "Cmcm", "property": "electric field gradients and quadrupole couplings", "method": {"name": "r²SCAN", "program": "dft", "known_error": "These runs use the DFT code's usual PAW data, as the ground state did."}, "notes": ["The gradients are for atoms at rest. Vzz is the tensor's principal value of largest size. A coupling is the size of eQVzz/h, for the isotope's tabulated quadrupole moment Q (Stone, IAEA, INDC(NDS)-0833, 2021). A site's number counts its element's sites in the structure's order.", "Spin–orbit coupling is left out, which can move the gradients at and beside Eu, Au and In. In our tests it moved some heavy elements' by next to nothing, and Bi's in Bi₂Se₃ by over half.", "We haven't compared a gradient at Eu with measurement, so the known error doesn't cover it.", "The remaining notes are on the crystal's structure and ground state.", "r²SCAN puts Eu's filled 4f levels too high, which narrows the gap of a compound of divalent Eu or closes it, and its volume can be 5% too small.", "r²SCAN can choose the wrong magnetic order in a metal."], "caution": "Some of these results are doubtful; see the notes after them.", "values": {"sites": {"Eu": {"Vzz_1e21_V_per_m2": 7.42, "asymmetry": 0.03, "isotope": "151Eu", "quadrupole_coupling_size_MHz": 162, "highest_NQR_line_MHz": 48.6}, "Au": {"Vzz_1e21_V_per_m2": 3.41, "asymmetry": 0.16, "Vzz_axis": "along c", "isotope": "197Au", "quadrupole_coupling_size_MHz": 45.0, "highest_NQR_line_MHz": 22.6}, "In1": {"Vzz_1e21_V_per_m2": -7.45, "asymmetry": 0.99, "isotope": "115In", "quadrupole_coupling_size_MHz": 139, "highest_NQR_line_MHz": 21.2}, "In2": {"Vzz_1e21_V_per_m2": -10.2, "asymmetry": 0.06, "isotope": "115In", "quadrupole_coupling_size_MHz": 191, "highest_NQR_line_MHz": 31.9}, "In3": {"Vzz_1e21_V_per_m2": -6.31, "asymmetry": 0.53, "isotope": "115In", "quadrupole_coupling_size_MHz": 118, "highest_NQR_line_MHz": 19.2}}}, "structure": {"cell": {"a": 4.609, "b": 17.122, "c": 7.577}, "sites": [["Eu", "4c", 0, 0.3758, 0.25], ["Au", "4c", 0, 0.7252, 0.25], ["In", "4a", 0, 0, 0], ["In", "4c", 0, 0.5632, 0.25], ["In", "8f", 0, 0.1792, 0.0485]], "relaxed_in": "r²SCAN", "starting_structure": "a measured one from the Crystallography Open Database"}, "ground_state": {"method": "r²SCAN", "program": "dft", "energy_above_hull_meV_per_atom": 0, "magnetic_order": "antiferromagnetic"}, "notes_on_the_results": {"notes": ["At Au, a coarser mesh of k-points changes the gradient by 9%.", "By Löwdin's projections in the DFT code, Au's d orbitals hold 9.58 electrons, and dxy + dx²−y² − (dxz + dyz)/2 − dz² is −0.01, with z along the axis of Vzz. These counts move charge from anions to cations, so they compare only between sites with like neighbours, and to about 0.03 electron. A positive imbalance makes Vzz more positive, but uneven p orbitals, which aren't counted, often outweigh it.", "The gradient at Au is less sure than the known error says. Those of linear gold(I) were 11 to 38% too small, and those of square-planar gold(III) up to 1.9 mm/s off, most of all where the measured one is near zero.", "At Eu, In1, In2 and In3, a coarser mesh of k-points may change the gradient by up to a quarter, or by 0.04 × 10²¹ V/m² where it is small.", "The gradients are those of the magnetic state, whose order, uneven filling of the orbitals or slight distortion can give a site a gradient or an asymmetry that the structure's symmetry forbids. Where it makes a site's atoms differ, the largest is given. Vzz runs from −7.45 to +7.41 at In1. An NQR line leaves out the hyperfine field of that order, which would split it.", "Where the asymmetry is near 1, Vzz's sign and axis say little."]}, "run_times": {"this_property": ["r²SCAN single point with electric field gradients (24 atoms, 7×7×7 k-mesh, spin-polarised): 14 min on 16 vCPUs (Intel Xeon).", "r²SCAN single point with electric field gradients on a coarser k-mesh as a check (24 atoms, 180 k-points, spin-polarised): 12 min on 16 vCPUs (Intel Xeon).", "r²SCAN single point (24 atoms, 192 k-points, spin-polarised): 6.2 min on 16 vCPUs (AMD EPYC).", "Together these used 8.6 vCPU-hours."]}}